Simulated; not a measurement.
{"formula": "LaAgGeTe3", "space_group": "P2_1/m", "property": "band gap", "method": {"name": "HSE06, without phonons or spin–orbit coupling, but for the values that name the coupling", "program": "dft", "known_error": "In our tests on 80 compounds of Cu or Ag, HSE06 missed the measured gap by 0.35 eV on average, and was usually too narrow."}, "notes": ["HSE06's band edges were sought on its k-mesh, at points where the ground state's bands lie at or near their edges, and where its own levels pointed to a narrower gap. So a place that symmetry doesn't fix is usually taken from those bands, and is only rough.", "The change that spin–orbit coupling makes to the gap is from HSE06 made self-consistent with it.", "Coordinates of k are in the reciprocal axes of the conventional cell."], "structure": {"cell": {"a": 8.71, "b": 4.312, "c": 9.617, "beta": 103.24}, "sites": [["Ag", "2e", 0.0816, 0.25, 0.079], ["La", "2e", 0.1848, 0.25, 0.7436], ["Ge", "2e", 0.6651, 0.25, 0.6423], ["Te", "2e", 0.1004, 0.25, 0.3771], ["Te", "2e", 0.5694, 0.25, 0.344], ["Te", "2e", 0.7354, 0.25, 0.9932]], "relaxed_in": "r²SCAN+rVV10", "starting_structure": "a calculated one from the Alexandria database"}, "values": {"band_gap_eV": 1.37, "gap_type": "indirect", "valence_top_at": "near k = (0.44, 0, −0.57)", "conduction_bottom_at": "Γ", "least_direct_gap_eV": 1.62, "least_direct_gap_at": "zone-boundary point k = (0, 0, 0.5)", "band_gap_with_spin_orbit_eV": 1.3, "least_direct_gap_with_spin_orbit_eV": 1.46}, "ground_state": {"method": "r²SCAN+rVV10", "program": "dft", "energy_above_hull_meV_per_atom": 63, "band_gap_eV": 1.14, "band_gap_with_spin_orbit_eV": 1.08, "magnetic_order": "none"}, "run_times": {"this_property": ["HSE06 single point with band energies, 2 runs (12 atoms): 21 s (12 k-points, bands at 2 k-points) and 55 s (48 k-points, bands at 5 k-points) on 16 vCPUs (AMD EPYC).", "HSE06+SOC single point with band energies (12 atoms, 12 k-points, bands at 2 k-points): 1.8 min on 32 vCPUs (AMD EPYC).", "Together these used 76 vCPU-minutes."]}}